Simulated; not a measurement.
{"formula": "Ag3AuIn3O8", "space_group": "P-1", "property": "magnetic ground state among collinear orders", "method": {"name": "r²SCAN", "program": "dft", "known_error": "On insulators without a U in our tests, it told rightly whether a magnet has a net moment or is an antiferromagnet in 124 of 135, missed measured ordered moments by 0.4 μB on average, and gave an order to 9 of 22 that really have none. Its competing phases and elements may have used any of our builds. Put on one zero, their energies agreed within 0.13 meV per atom in nine of ten, but about one magnetic run in fifty ended in another state."}, "notes": ["The moments are spins alone, and a site's is that within a sphere whose radius is about 0.4 of its atom's shortest bond.", "A label such as O2 counts that element's sites, in the structure's order.", "The values with spin–orbit coupling rest on a further run, with no atom moved and the spins started along c. All the others leave it out.", "The gap of an oxide of Zn, Cd, In or tetravalent Sn in r²SCAN is often half the real one."], "caution": "Some of these results are doubtful; see the notes after them.", "values": {"magnetic_order": "antiferromagnetic", "kind_of_order_is_decided_in_this_method": true, "net_moment_μB_per_formula_unit": 0.0, "site_moments_μB": {"Au": [0.29, -0.29], "O2": [0.22, -0.22]}, "with_spin_orbit": {"sizes_of_spin_moments_μB": {"Au": 0.29, "O": {"from": 0.0, "to": 0.21}}}, "without_it_on_the_same_k_points": {"sizes_of_spin_moments_μB": {"Au": 0.29, "O": {"from": 0.0, "to": 0.22}}}, "list_of_orders_from_another_structure_or_filling": [{"order": "the ground state's order (spins opposed in half of the Au–Au pairs at 6.52 Å, all at 6.56 Å and half at 7.26 Å)", "energy_meV_per_magnetic_atom": -40}, {"order": "spins opposed in none of the Au–Au pairs at 6.52 Å, none at 6.56 Å and all at 7.26 Å", "energy_meV_per_magnetic_atom": -4.2}, {"order": "spins opposed in all of the Au–Au pairs at 6.52 Å, none at 6.56 Å and all at 7.26 Å", "energy_meV_per_magnetic_atom": -3.6}, {"order": "parallel spins", "energy_meV_per_magnetic_atom": 0}]}, "structure": {"cell": {"a": 6.477, "b": 6.549, "c": 7.147, "alpha": 64.81, "beta": 67.85, "gamma": 60.78}, "sites": [["Ag", "1a", 0, 0, 0], ["Ag", "1c", 0, 0.5, 0], ["Ag", "1d", 0.5, 0, 0], ["Au", "1g", 0, 0.5, 0.5], ["In", "1b", 0, 0, 0.5], ["In", "1f", 0.5, 0, 0.5], ["In", "1h", 0.5, 0.5, 0.5], ["O", "2i", 0.1099, 0.6033, 0.6677], ["O", "2i", 0.1308, 0.0818, 0.681], ["O", "2i", 0.3518, 0.3939, 0.3475], ["O", "2i", 0.3733, 0.89, 0.3285]], "relaxed_in": "r²SCAN", "starting_structure": "a calculated one from the Alexandria database"}, "ground_state": {"method": "r²SCAN", "program": "dft", "energy_above_hull_meV_per_atom": 113}, "notes_on_the_results": {"notes": ["By their coarse meshes of k-points, the list's energies can be several meV off.", "The runs in the list of orders had another structure, spin state or filling of the orbitals than the ground state, so their energies don't measure the coupling of its spins.", "The crystal's relaxation began in space group C2/m with 15 atoms in the primitive cell, and didn't keep that symmetry.", "Spins are opposed in all of the Au–Au pairs at 6.48 Å and in all at 6.55 Å. The spins form alternating (110) layers, 5.0 Å apart.", "This is the lowest state found from ten collinear starts. The list's distances and energies, per Au, are from rougher runs with fewer k-points, on the structure to which parallel spins first relaxed. With the two compared states relaxed and with the full k-points, this state lies 17.9 meV per Au below parallel spins. The list leaves out further states, from 0.0 up. In the list, the state at 0 is a metal.", "Parallel spins gain 102 meV per Au by a distortion that changes the crystal's symmetry, to which an opposed order led, and the comparison allows for that."]}}